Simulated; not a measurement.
{"formula": "V3Ni20B6", "space_group": "Fm-3m", "property": "dilute substitutional solute", "of": {"solute": "S"}, "method": {"name": "r²SCAN supercell, relaxed in a fixed cell and corrected for its strain", "program": "dft", "known_error": "In pure non-magnetic metals, plain r²SCAN missed 22 measured heats of solution by 0.13 eV on average and up to 0.5, 32 changes of volume by 0.6 Å³ and up to 3.8, with transition metals' the worst, and 18 bindings with a vacancy by 0.07 eV and up to 0.2, and all three heats at saturation were 0.3 to 0.7 eV too high; no compound was checked; no magnet was checked in this functional."}, "notes": ["One atom of S took the place of one of B or V or Ni in a ferromagnetic supercell of 116 atoms that repeats every 10.4 Å, and the atoms were relaxed in the fixed cell. Each of five unlike sites was calculated.", "An element's sites are numbered in the order in which the structure lists them."], "caution": "The crystal's structure or ground state is in some doubt; see the notes after the results.", "structure": {"cell": {"a": 10.363}, "sites": [["V", "4a", 0, 0, 0], ["V", "8c", 0.25, 0.25, 0.25], ["Ni", "32f", 0.3814, 0.3814, 0.3814], ["Ni", "48h", 0, 0.1701, 0.1701], ["B", "24e", 0.2689, 0, 0]], "relaxed_in": "r²SCAN", "starting_structure": "a calculated one from the Materials Project"}, "values": {"heat_of_solution_from_its_element_eV": null, "heat_of_solution_at_saturation_eV": null, "change_of_volume_Å3_per_solute_atom": null}, "ground_state": {"method": "r²SCAN", "program": "dft", "energy_above_hull_meV_per_atom": 0, "magnetic_order": "ferromagnetic", "kind_of_order_is_decided_in_this_method": false}, "notes_on_the_results": {"notes": ["With the S on B, a check fails. It changes the moments of atoms over 5.2 Å away by up to 0.5 μB, so the supercell has left the crystal's magnetic state. With the S on V2, a check fails. It changes the moments of atoms over 5.1 Å away by up to 0.8 μB, so the supercell has left the crystal's magnetic state. So the numbers below are only as calculated, and none counts as a value.", "Its heat of solution on B is −0.16 eV, counted from orthorhombic S₈ (space group Fddd), so dissolving it gives off heat. That is for the growth of the host that favours the solute most, with a chemical potential, counted from the element at 0 K, of −1.04 eV for B, in equilibrium with elemental Ni and solid VNi₃ from the Materials Project. The heat would be 0.12 eV on V2, 1.53 eV on Ni2, 1.89 eV on V1 and 2.18 eV on Ni1, in the growth that favours each. So those differences needn't be site preferences. The S prefers the site of B to that of V2 by 0.44 eV where the host is grown poorest in B, the site of B to that of V2 by 0.21 eV where it is poorest in V, and the site of B to that of V2 by 0.10 eV where it is poorest in Ni. At saturation the heat on B is 1.50 eV, with chemical potentials, counted from the elements at 0 K, of −1.59 eV for S and −0.97 eV for B, in equilibrium with elemental Ni, solid Ni₃B from the Materials Project and solid VS from the Materials Project. The higher the heat at saturation, the less dissolves.", "With the S on B, relaxing moves the nearest atoms: 8 Ni by 0.08 Å outwards. The S stays on the site, and as nearest neighbours has 8 Ni at 2.12 to 2.18 Å. By the cell's stress and the host's bulk modulus, each atom of S would swell the crystal by 8.6 Å³, or 89% of a mean atom's volume. For the fixed cell's strain, 0.03 eV has been taken off its energy there. For a large misfit, larger cells changed the heats by up to 0.2 eV in our three tests, and may change them by more. The S itself has next to no moment. The cell has a net moment of 0.97 μB.", "On V1 the S would change the volume by +2.2 Å³, and has 12 Ni at 2.24 to 2.81 Å and 6 B at 2.52 to 3.21 Å.", "With the S on Ni2 or Ni1, a check fails. It changes the moments of atoms over 5.0 Å away by up to 0.5 μB, so the supercell has left the crystal's magnetic state. That bears only on a much dearer site's figure.", "No site between the atoms was calculated. Each cell was relaxed again after the S had been pushed 0.3 Å off its place, so that no symmetry could hold it. That lowered the cell's energy by 0.41 eV for the lone S on Ni2 and 0.06 eV for the lone S on V1, and the results above are for those forms. That relaxation also gained 0.04 eV for the lone S on Ni1, but a later run or check failed there, so the results above leave that out. A lower form may still have been missed. Zero-point motion and the entropy of vibrations are left out.", "The remaining notes are on the crystal's structure and ground state.", "The magnetic order is undecided, since the lowest states are too close to rank with confidence. DFT often gives a metal weak moments that the real one lacks, so this one's may not be real."]}, "run_times": {"this_property": ["Choice of a supercell, 2 runs: 1 s each on 16 vCPUs.", "r²SCAN single point, 12 runs: from 46 s (29 atoms, 8×8×8 k-mesh, spin-polarised) to 28 min (116 atoms, 128 k-points, spin-polarised) on 16 vCPUs, summing to 2.0 h.", "r²SCAN single point, 2 runs (116 atoms, 128 k-points, spin-polarised): 20 to 47 min each on 32 vCPUs (Intel Xeon).", "r²SCAN relaxation in a fixed cell, 22 runs (116 atoms, 3×3×3 k-mesh): from 75 s (spin-polarised, 5 steps) to 2.3 h (spin-polarised, 9 steps) on 16 vCPUs, summing to 8.5 h.", "Together these used 203 vCPU-hours.", "Its runs, timed or not, include those on the perfect crystal, but not any shared ones behind its elements' energies and its competing phases."]}}